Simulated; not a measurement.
{"series": "The residual resistivity of Ta2N (anti-CdI2 type) with Ru on sites of Ta", "what_changes": "their number", "about": "These values are gathered from the members' own records, and the series may have further members that aren't given here. A pair of members is compared in the methods that have both. The methods disagree on it if two put it in opposite orders, each by more than any stated margin, and it's otherwise too close to tell if one is within that margin. Signs are counted likewise. A percentage is null where the mean size is within the margin. Agreement between methods doesn't show that they're right.", "quantities": [{"quantity": "the residual resistivity, in µΩ·cm", "methods_and_checks": ["The Kubo–Greenwood formula on plane-wave DFT in VASP, with our own extrapolation from an added scattering rate η to none, in three random supercells of about 200 sites, with their atoms at rest after relaxations by a learned potential and then PBEsol. The cells' scatter leaves a value unsure by several per cent or more, in all the methods alike, so close members' order is unsure. We didn't calculate whether a crystal would hold so much disorder. We compared about 680 of our results with about 3 defects for each 100 sites, in PBEsol, with the dilute limit by another method and program, which they needn't match exactly. In hosts with ample carriers, about 530 defects with no spin gave a median of 0.99 times that limit, with four fifths between 0.78 and 1.22 times, and all between 0.3 and 2.5. Another 70 weak scatterers, whose limit is under 5 µΩ·cm, gave 0.8 to 2.3 times, and 34 that were run with spin 0.2 to 1.9. In semimetals and other hosts with few carriers, 46 gave 0.1 to 3.3 times. That leaves out the cases that we call unresolved and ten whose guests lay in another place, and no larger amount was compared. The functionals share these errors, so their spread is no bound on them. This method narrowly passed its lab check on crystals. r²SCAN (or PBEsol, for three with moments) was off by a factor of 1.32 on average, where our limit for passing is 1.35, against the measured residual resistivities of 21 crystals with 2 to 26% of vacancies or solutes. It gave 0.6 to 1.3 times the measured value, but 3.5 times for one nitride whose perfect crystal is unstable. It put in the right order all ten pairs that differ only in amount, and whose measured values differ by over 20%. None had interstitials or exchanged atoms, and none was of NiAl, TiN, Ru, Mo, Rh or Ir."], "members": [{"member": "3.0 for each 100 of all its sites, which is 5% of its Ta sites", "r²SCAN": 56.3, "PBEsol": 56.8, "LDA": 56.7}, {"member": "12.1 for each 100 of all its sites, which is 18% of its Ta sites", "r²SCAN": 154.0, "PBEsol": 149.0, "LDA": 148.0}], "agreement": {"margin": 2.0, "all methods": {"on_each_member's_sign": {"agree": 2, "disagree": 0}, "on_each_pair's_order": {"agree": 1, "disagree": 0}}, "PBEsol against r²SCAN": {"on_each_member's_sign": {"agree": 2, "disagree": 0}, "on_each_pair's_order": {"agree": 1, "disagree": 0}, "mean_difference": -2.25, "mean_absolute_difference_as_percent_of_the_mean_size": 2.6, "mean_absolute_difference_in_changes_between_members_as_percent_of_their_mean_size": 5.6}, "LDA against r²SCAN": {"on_each_member's_sign": {"agree": 2, "disagree": 0}, "on_each_pair's_order": {"agree": 1, "disagree": 0}, "mean_difference": -2.8, "mean_absolute_difference_as_percent_of_the_mean_size": 3.0, "mean_absolute_difference_in_changes_between_members_as_percent_of_their_mean_size": 6.6}}}]}